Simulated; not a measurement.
{"formula": "Mg2Cd3Se5", "space_group": "I-4m2", "property": "relaxed structure and formation energy", "method": {"name": "r²SCAN+rVV10", "program": "dft", "known_error": "On compounds with a large volume per atom in our tests, it missed measured formation enthalpies by 0.06 eV per atom and volumes by 1.7% on average. Its competing phases and elements may have used one too. Put on one zero, their energies agreed within 0.13 meV per atom in nine of ten, but about one magnetic run in fifty ended in another state."}, "notes": ["A learned potential took the relaxation's first steps, and DFT finished it. No distortion of lower symmetry was looked for, except any that an order of spins or orbitals brings, so the crystal may be unstable against one.", "The hull is built from a list of measured and predicted phases of these elements, in the same method. Most of those were relaxed by a learned potential and then loosely by DFT, which in a few left the potential's cell as it was.", "A label such as Cd1 counts that element's sites, in the structure's order.", "The formation energy is relative to hcp Mg, hcp Cd and trigonal Se.", "Our list of phases has no other structure of this formula, so none was compared.", "The gap in r²SCAN+rVV10 is typically 20 to 30% too narrow, by our tests."], "structure": {"cell": {"a": 4.272, "c": 30.034}, "sites": [["Mg", "4e", 0, 0, 0.4008], ["Cd", "2a", 0, 0, 0], ["Cd", "4e", 0, 0, 0.1984], ["Se", "2c", 0, 0.5, 0.25], ["Se", "4f", 0, 0.5, 0.0518], ["Se", "4f", 0, 0.5, 0.6466]], "relaxed_in": "r²SCAN+rVV10", "before_relaxation": {"source": "a calculated one, made by putting other elements into a structure from the Materials Project or the Crystallography Open Database and relaxing it with the learned potential PET-OMat", "space_group": "I-4m2", "cell": {"a": 4.323, "c": 30.68}, "sites": [["Mg", "4e", 0, 0, 0.4008], ["Cd", "2a", 0, 0, 0], ["Cd", "4e", 0, 0, 0.1984], ["Se", "2c", 0, 0.5, 0.25], ["Se", "4f", 0, 0.5, 0.0518], ["Se", "4f", 0, 0.5, 0.6465]]}}, "values": {"formation_energy_eV_per_atom": -1.014, "energy_above_hull_meV_per_atom": 12, "cohesive_energy_eV_per_atom": 3.13, "band_gap_eV": 1.78, "gap_is_direct": true, "least_direct_gap_eV": 1.78, "density_g_per_cm3": 4.73, "volume_Å3_per_atom": 27.41, "magnetic_order": "none", "dimensions_of_bonding": 3, "is_polar": false, "nearest_neighbours_Å": {"Mg–Se": 2.57, "Cd–Se": 2.64}, "neighbours": {"Mg": "4 Se at 2.57 Å [MgSe₄ tetrahedron]", "Cd1": "4 Se at 2.64 Å [CdSe₄ tetrahedron]", "Cd2": "4 Se at 2.64 Å [CdSe₄ tetrahedron]", "Se1": "4 Cd at 2.64 Å", "Se2": "2 Mg at 2.57 Å and 2 Cd at 2.64 Å", "Se3": "2 Mg at 2.57 Å and 2 Cd at 2.64 Å"}, "lowest_mixture_of_other_formulas": [{"formula": "CdSe", "space_group": "P6_3mc", "share_of_atoms": 0.6, "formation_energy_eV_per_atom": -0.726, "structure_is_from": "the Materials Project"}, {"formula": "MgSe", "space_group": "Fm-3m", "share_of_atoms": 0.4, "formation_energy_eV_per_atom": -1.473, "structure_is_from": "the Materials Project"}], "energy_above_that_mixture_meV_per_atom": 12}, "notes_on_the_results": {"notes": ["Through its 4 Se, Mg shares corners with 4 Mg (Mg–Se–Mg 113°) and 8 Cd. Through its 4 Se, Cd1 shares corners with 8 Mg and 4 Cd (Cd–Se–Cd 108°). Through its 4 Se, Cd2 shares corners with 4 Mg and 8 Cd (Cd–Se–Cd 108 to 110°).", "No moments survive from a start with parallel spins.", "The band gap is direct, at Γ."]}, "run_times": {"relaxation_and_ground_state": ["The learned potential PET-MAD, first guess at the structure, which DFT may not use (10 atoms): 11 s on 4 vCPUs (Intel Xeon).", "r²SCAN+rVV10 single point, 2 runs (10 atoms): 19 s (49 k-points, spin-polarised) and 20 s (144 k-points) on 4 vCPUs (AMD EPYC).", "r²SCAN+rVV10 relaxation (10 atoms, 49 k-points, 5 steps): 19 s on 4 vCPUs (AMD EPYC).", "r²SCAN+rVV10 single point with band energies, 2 runs (10 atoms, 49 k-points): 13 s (bands at 3 k-points) and 22 s (bands at 33 k-points) on 4 vCPUs (AMD EPYC).", "Together these used 6.9 vCPU-minutes."]}}